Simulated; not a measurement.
{"series": "Ions by the loss of X from PHX, in the gas", "what_changes": "the ligand X", "about": "These values are gathered from the members' own records, and the series may have further members that aren't given here. A pair of members is compared in the methods that have both. The methods disagree on it if two put it in opposite orders, each by more than any stated margin, and it's otherwise too close to tell if one is within that margin. Signs are counted likewise. A percentage is null where the mean size is within the margin. Agreement between methods doesn't show that they're right.", "quantities": [{"quantity": "the threshold at 0 K of dissociative attachment, with the electron on what is lost, in eV", "methods_and_checks": ["A threshold is the least energy that an electron has to bring for the parts at rest, with no barrier or resonance calculated, and a negative one means that the step gives out energy. Single points in PySCF, in a triple-zeta basis with diffuse functions (quadruple zeta for CCSD(T)), on ωB97X-D3(BJ) structures, with a shared spin–orbit shift and, unless the value is vertical, zero-point energy. A member may never have been made. Each ion has the lowest form that any start reached. Other isomers weren't searched for, and may lie lower. Thresholds of attachment aren't checked against measurements."], "members": [{"member": "e⁻ + PH2 → PH + H⁻ (X = H)", "ωB97M-V": 2.54, "PBE0-D3(BJ)": 2.61, "r²SCAN-D4": 2.57, "B2GP-PLYP-D3(BJ)": 2.68, "CCSD(T)": 2.52}, {"member": "e⁻ + PHMe → PH + CH3⁻ (X = Me)", "ωB97M-V": 2.87, "PBE0-D3(BJ)": 2.94, "r²SCAN-D4": 2.85, "B2GP-PLYP-D3(BJ)": 2.83, "CCSD(T)": 2.74}, {"member": "e⁻ + PHEt → PH + C2H5⁻ (X = Et)", "ωB97M-V": 3.04, "PBE0-D3(BJ)": 3.12, "r²SCAN-D4": 3.02, "B2GP-PLYP-D3(BJ)": 3.03, "CCSD(T)": 2.93}, {"member": "e⁻ + PH(iPr) → PH + iPr⁻ (X = iPr, isopropyl)", "ωB97M-V": 2.98, "PBE0-D3(BJ)": 3.0, "r²SCAN-D4": 2.87, "B2GP-PLYP-D3(BJ)": 2.94, "CCSD(T)": 2.87}, {"member": "e⁻ + PH(tBu) → PH + tBu⁻ (X = tBu, tert-butyl)", "ωB97M-V": 2.75, "PBE0-D3(BJ)": 2.73, "r²SCAN-D4": 2.58, "B2GP-PLYP-D3(BJ)": 2.67, "CCSD(T)": 2.61}, {"member": "e⁻ + PH(CF3) → PH + CF3⁻ (X = CF3, trifluoromethyl)", "ωB97M-V": 1.11, "PBE0-D3(BJ)": 1.25, "r²SCAN-D4": 1.19, "B2GP-PLYP-D3(BJ)": 1.09, "CCSD(T)": 1.05}, {"member": "e⁻ + PH(SiH3) → PH + SiH3⁻ (X = SiH3, silyl)", "ωB97M-V": 1.44, "PBE0-D3(BJ)": 1.5, "r²SCAN-D4": 1.47, "B2GP-PLYP-D3(BJ)": 1.53, "CCSD(T)": 1.39}, {"member": "e⁻ + PHF → PH + F⁻ (X = F)", "ωB97M-V": 1.44, "PBE0-D3(BJ)": 1.39, "r²SCAN-D4": 1.39, "B2GP-PLYP-D3(BJ)": 1.28, "CCSD(T)": 1.29}, {"member": "e⁻ + PHCl → PH + Cl⁻ (X = Cl)", "ωB97M-V": -0.18, "PBE0-D3(BJ)": -0.14, "r²SCAN-D4": -0.19, "B2GP-PLYP-D3(BJ)": -0.27, "CCSD(T)": -0.3}, {"member": "e⁻ + PHBr → PH + Br⁻ (X = Br)", "ωB97M-V": -0.5, "PBE0-D3(BJ)": -0.44, "r²SCAN-D4": -0.5, "B2GP-PLYP-D3(BJ)": -0.56, "CCSD(T)": -0.63}, {"member": "e⁻ + PH(NH2) → PH + NH2⁻ (X = NH2, amido)", "note": "PH(NH2) keeps 1 imaginary mode, of up to 79i cm⁻¹, which pushing the atoms that way didn't remove.", "ωB97M-V": 2.72, "PBE0-D3(BJ)": 2.75, "r²SCAN-D4": 2.64, "B2GP-PLYP-D3(BJ)": 2.6, "CCSD(T)": 2.5}, {"member": "e⁻ + PH(NMe2) → PH + NMe2⁻ (X = NMe2, dimethylamido)", "ωB97M-V": 2.53, "PBE0-D3(BJ)": 2.48, "r²SCAN-D4": 2.34, "B2GP-PLYP-D3(BJ)": 2.45, "CCSD(T)": 2.39}, {"member": "e⁻ + PH(OH) → PH + OH⁻ (X = OH, hydroxo)", "ωB97M-V": 2.16, "PBE0-D3(BJ)": 2.16, "r²SCAN-D4": 2.11, "B2GP-PLYP-D3(BJ)": 2.01, "CCSD(T)": 1.96}, {"member": "e⁻ + PH(OMe) → PH + OCH3⁻ (X = OMe, methoxo)", "ωB97M-V": 1.91, "PBE0-D3(BJ)": 1.82, "r²SCAN-D4": 1.76, "B2GP-PLYP-D3(BJ)": 1.82, "CCSD(T)": 1.78}], "agreement": {"margin": 0.05, "all methods": {"on_each_member's_sign": {"agree": 14, "disagree": 0}, "on_each_pair's_order": {"agree": 85, "disagree": 2, "too_close_to_tell": 4}}, "PBE0-D3(BJ) against ωB97M-V": {"on_each_member's_sign": {"agree": 14, "disagree": 0}, "on_each_pair's_order": {"agree": 88, "disagree": 0, "too_close_to_tell": 3}, "mean_difference": 0.0257, "mean_absolute_difference_as_percent_of_the_mean_size": 2.8, "mean_absolute_difference_in_changes_between_members_as_percent_of_their_mean_size": 5.7}, "r²SCAN-D4 against ωB97M-V": {"on_each_member's_sign": {"agree": 14, "disagree": 0}, "on_each_pair's_order": {"agree": 86, "disagree": 0, "too_close_to_tell": 5}, "mean_difference": -0.0507, "mean_absolute_difference_as_percent_of_the_mean_size": 3.5, "mean_absolute_difference_in_changes_between_members_as_percent_of_their_mean_size": 7.5}, "B2GP-PLYP-D3(BJ) against ωB97M-V": {"on_each_member's_sign": {"agree": 14, "disagree": 0}, "on_each_pair's_order": {"agree": 86, "disagree": 1, "too_close_to_tell": 4}, "mean_difference": -0.0507, "mean_absolute_difference_as_percent_of_the_mean_size": 4.2, "mean_absolute_difference_in_changes_between_members_as_percent_of_their_mean_size": 7.3}, "CCSD(T) against ωB97M-V": {"on_each_member's_sign": {"agree": 14, "disagree": 0}, "on_each_pair's_order": {"agree": 87, "disagree": 0, "too_close_to_tell": 4}, "mean_difference": -0.122, "mean_absolute_difference_as_percent_of_the_mean_size": 6.1, "mean_absolute_difference_in_changes_between_members_as_percent_of_their_mean_size": 4.8}}}, {"quantity": "the threshold at 0 K of dissociative ionisation, in eV", "methods_and_checks": ["A threshold is the least energy that an electron has to bring for the parts at rest, with no barrier or resonance calculated, and a negative one means that the step gives out energy. Single points in PySCF, in a triple-zeta basis with diffuse functions (quadruple zeta for CCSD(T)), on ωB97X-D3(BJ) structures, with a shared spin–orbit shift and, unless the value is vertical, zero-point energy. A member may never have been made. Each ion has the lowest form that any start reached. Other isomers weren't searched for, and may lie lower. The check that follows covers only the members that are marked as within it. On 16 measured thresholds of dissociative ionisation (of halomethanes, three hydrides and three carbonyls), ωB97M-V is off by a mean of 0.25 eV (2.1%), which passes the limit of 3% that was set beforehand, as do its trends."], "members": [{"member": "e⁻ + PH2 → PH⁺ + H + 2 e⁻ (X = H)", "ωB97M-V": 13.27, "PBE0-D3(BJ)": 13.45, "r²SCAN-D4": 13.63, "B2GP-PLYP-D3(BJ)": 13.25, "CCSD(T)": 13.37}, {"member": "e⁻ + PHMe → PH⁺ + CH3 + 2 e⁻ (X = Me)", "ωB97M-V": 12.88, "PBE0-D3(BJ)": 13.12, "r²SCAN-D4": 13.1, "B2GP-PLYP-D3(BJ)": 12.84, "CCSD(T)": 12.92}, {"member": "e⁻ + PHEt → PH⁺ + C2H5 + 2 e⁻ (X = Et)", "ωB97M-V": 12.76, "PBE0-D3(BJ)": 12.98, "r²SCAN-D4": 12.97, "B2GP-PLYP-D3(BJ)": 12.75, "CCSD(T)": 12.84}, {"member": "e⁻ + PH(iPr) → PH⁺ + iPr + 2 e⁻ (X = iPr, isopropyl)", "ωB97M-V": 12.65, "PBE0-D3(BJ)": 12.85, "r²SCAN-D4": 12.84, "B2GP-PLYP-D3(BJ)": 12.66, "CCSD(T)": 12.77}, {"member": "e⁻ + PH(tBu) → PH⁺ + tBu + 2 e⁻ (X = tBu, tert-butyl)", "ωB97M-V": 12.57, "PBE0-D3(BJ)": 12.73, "r²SCAN-D4": 12.73, "B2GP-PLYP-D3(BJ)": 12.59, "CCSD(T)": 12.73}, {"member": "e⁻ + PH(CF3) → PH⁺ + CF3 + 2 e⁻ (X = CF3, trifluoromethyl)", "ωB97M-V": 12.9, "PBE0-D3(BJ)": 13.0, "r²SCAN-D4": 13.08, "B2GP-PLYP-D3(BJ)": 12.81, "CCSD(T)": 12.94}, {"member": "e⁻ + PH(SiH3) → PH⁺ + SiH3 + 2 e⁻ (X = SiH3, silyl)", "ωB97M-V": 12.85, "PBE0-D3(BJ)": 13.07, "r²SCAN-D4": 13.13, "B2GP-PLYP-D3(BJ)": 12.84, "CCSD(T)": 12.9}, {"member": "e⁻ + PHF → PH⁺ + F + 2 e⁻ (X = F)", "ωB97M-V": 14.74, "PBE0-D3(BJ)": 14.86, "r²SCAN-D4": 15.06, "B2GP-PLYP-D3(BJ)": 14.7, "CCSD(T)": 14.76}, {"member": "e⁻ + PHCl → PH⁺ + Cl + 2 e⁻ (X = Cl)", "ωB97M-V": 13.37, "PBE0-D3(BJ)": 13.63, "r²SCAN-D4": 13.77, "B2GP-PLYP-D3(BJ)": 13.3, "CCSD(T)": 13.36}, {"member": "e⁻ + PHBr → PH⁺ + Br + 2 e⁻ (X = Br)", "ωB97M-V": 12.69, "PBE0-D3(BJ)": 13.07, "r²SCAN-D4": 13.22, "B2GP-PLYP-D3(BJ)": 12.73, "CCSD(T)": 12.76}, {"member": "e⁻ + PH(NH2) → PH⁺ + NH2 + 2 e⁻ (X = NH2, amido)", "note": "PH(NH2) keeps 1 imaginary mode, of up to 79i cm⁻¹, which pushing the atoms that way didn't remove.", "ωB97M-V": 13.35, "PBE0-D3(BJ)": 13.54, "r²SCAN-D4": 13.56, "B2GP-PLYP-D3(BJ)": 13.3, "CCSD(T)": 13.35}, {"member": "e⁻ + PH(NMe2) → PH⁺ + NMe2 + 2 e⁻ (X = NMe2, dimethylamido)", "ωB97M-V": 12.95, "PBE0-D3(BJ)": 13.13, "r²SCAN-D4": 13.13, "B2GP-PLYP-D3(BJ)": 12.97, "CCSD(T)": 13.03}, {"member": "e⁻ + PH(OH) → PH⁺ + OH + 2 e⁻ (X = OH, hydroxo)", "ωB97M-V": 13.83, "PBE0-D3(BJ)": 13.99, "r²SCAN-D4": 14.11, "B2GP-PLYP-D3(BJ)": 13.8, "CCSD(T)": 13.87}, {"member": "e⁻ + PH(OMe) → PH⁺ + OCH3 + 2 e⁻ (X = OMe, methoxo)", "ωB97M-V": 13.33, "PBE0-D3(BJ)": 13.45, "r²SCAN-D4": 13.54, "B2GP-PLYP-D3(BJ)": 13.38, "CCSD(T)": 13.45}], "agreement": {"margin": 0.05, "all methods": {"on_each_member's_sign": {"agree": 14, "disagree": 0}, "on_each_pair's_order": {"agree": 70, "disagree": 9, "too_close_to_tell": 12}}, "PBE0-D3(BJ) against ωB97M-V": {"on_each_member's_sign": {"agree": 14, "disagree": 0}, "on_each_pair's_order": {"agree": 76, "disagree": 2, "too_close_to_tell": 13}, "mean_difference": 0.195, "mean_absolute_difference_as_percent_of_the_mean_size": 1.5, "mean_absolute_difference_in_changes_between_members_as_percent_of_their_mean_size": 12.8}, "r²SCAN-D4 against ωB97M-V": {"on_each_member's_sign": {"agree": 14, "disagree": 0}, "on_each_pair's_order": {"agree": 74, "disagree": 7, "too_close_to_tell": 10}, "mean_difference": 0.266, "mean_absolute_difference_as_percent_of_the_mean_size": 2.0, "mean_absolute_difference_in_changes_between_members_as_percent_of_their_mean_size": 18.8}, "B2GP-PLYP-D3(BJ) against ωB97M-V": {"on_each_member's_sign": {"agree": 14, "disagree": 0}, "on_each_pair's_order": {"agree": 80, "disagree": 0, "too_close_to_tell": 11}, "mean_difference": -0.0157, "mean_absolute_difference_as_percent_of_the_mean_size": 0.3, "mean_absolute_difference_in_changes_between_members_as_percent_of_their_mean_size": 8.0}, "CCSD(T) against ωB97M-V": {"on_each_member's_sign": {"agree": 14, "disagree": 0}, "on_each_pair's_order": {"agree": 79, "disagree": 0, "too_close_to_tell": 12}, "mean_difference": 0.065, "mean_absolute_difference_as_percent_of_the_mean_size": 0.5, "mean_absolute_difference_in_changes_between_members_as_percent_of_their_mean_size": 9.4}}}, {"quantity": "the threshold at 0 K of dissociative attachment, with the electron on what remains, in eV", "methods_and_checks": ["A threshold is the least energy that an electron has to bring for the parts at rest, with no barrier or resonance calculated, and a negative one means that the step gives out energy. Single points in PySCF, in a triple-zeta basis with diffuse functions (quadruple zeta for CCSD(T)), on ωB97X-D3(BJ) structures, with a shared spin–orbit shift and, unless the value is vertical, zero-point energy. A member may never have been made. Each ion has the lowest form that any start reached. Other isomers weren't searched for, and may lie lower. Thresholds of attachment aren't checked against measurements."], "members": [{"member": "e⁻ + PH2 → PH⁻ + H (X = H)", "ωB97M-V": 2.28, "PBE0-D3(BJ)": 2.24, "r²SCAN-D4": 2.27, "B2GP-PLYP-D3(BJ)": 2.29, "CCSD(T)": 2.27}, {"member": "e⁻ + PHMe → PH⁻ + CH3 (X = Me)", "ωB97M-V": 1.9, "PBE0-D3(BJ)": 1.91, "r²SCAN-D4": 1.74, "B2GP-PLYP-D3(BJ)": 1.88, "CCSD(T)": 1.83}, {"member": "e⁻ + PHEt → PH⁻ + C2H5 (X = Et)", "ωB97M-V": 1.78, "PBE0-D3(BJ)": 1.77, "r²SCAN-D4": 1.6, "B2GP-PLYP-D3(BJ)": 1.79, "CCSD(T)": 1.74}, {"member": "e⁻ + PH(iPr) → PH⁻ + iPr (X = iPr, isopropyl)", "ωB97M-V": 1.66, "PBE0-D3(BJ)": 1.64, "r²SCAN-D4": 1.47, "B2GP-PLYP-D3(BJ)": 1.7, "CCSD(T)": 1.67}, {"member": "e⁻ + PH(tBu) → PH⁻ + tBu (X = tBu, tert-butyl)", "ωB97M-V": 1.59, "PBE0-D3(BJ)": 1.52, "r²SCAN-D4": 1.37, "B2GP-PLYP-D3(BJ)": 1.63, "CCSD(T)": 1.63}, {"member": "e⁻ + PH(CF3) → PH⁻ + CF3 (X = CF3, trifluoromethyl)", "ωB97M-V": 1.92, "PBE0-D3(BJ)": 1.79, "r²SCAN-D4": 1.72, "B2GP-PLYP-D3(BJ)": 1.85, "CCSD(T)": 1.85}, {"member": "e⁻ + PH(SiH3) → PH⁻ + SiH3 (X = SiH3, silyl)", "ωB97M-V": 1.87, "PBE0-D3(BJ)": 1.86, "r²SCAN-D4": 1.76, "B2GP-PLYP-D3(BJ)": 1.88, "CCSD(T)": 1.8}, {"member": "e⁻ + PHF → PH⁻ + F (X = F)", "ωB97M-V": 3.75, "PBE0-D3(BJ)": 3.65, "r²SCAN-D4": 3.7, "B2GP-PLYP-D3(BJ)": 3.74, "CCSD(T)": 3.67}, {"member": "e⁻ + PHCl → PH⁻ + Cl (X = Cl)", "ωB97M-V": 2.39, "PBE0-D3(BJ)": 2.42, "r²SCAN-D4": 2.4, "B2GP-PLYP-D3(BJ)": 2.34, "CCSD(T)": 2.26}, {"member": "e⁻ + PHBr → PH⁻ + Br (X = Br)", "ωB97M-V": 1.71, "PBE0-D3(BJ)": 1.86, "r²SCAN-D4": 1.85, "B2GP-PLYP-D3(BJ)": 1.77, "CCSD(T)": 1.67}, {"member": "e⁻ + PH(NH2) → PH⁻ + NH2 (X = NH2, amido)", "note": "PH(NH2) keeps 1 imaginary mode, of up to 79i cm⁻¹, which pushing the atoms that way didn't remove.", "ωB97M-V": 2.37, "PBE0-D3(BJ)": 2.33, "r²SCAN-D4": 2.2, "B2GP-PLYP-D3(BJ)": 2.34, "CCSD(T)": 2.26}, {"member": "e⁻ + PH(NMe2) → PH⁻ + NMe2 (X = NMe2, dimethylamido)", "ωB97M-V": 1.97, "PBE0-D3(BJ)": 1.92, "r²SCAN-D4": 1.76, "B2GP-PLYP-D3(BJ)": 2.01, "CCSD(T)": 1.94}, {"member": "e⁻ + PH(OH) → PH⁻ + OH (X = OH, hydroxo)", "ωB97M-V": 2.84, "PBE0-D3(BJ)": 2.78, "r²SCAN-D4": 2.74, "B2GP-PLYP-D3(BJ)": 2.84, "CCSD(T)": 2.77}, {"member": "e⁻ + PH(OMe) → PH⁻ + OCH3 (X = OMe, methoxo)", "ωB97M-V": 2.35, "PBE0-D3(BJ)": 2.24, "r²SCAN-D4": 2.17, "B2GP-PLYP-D3(BJ)": 2.42, "CCSD(T)": 2.35}], "agreement": {"margin": 0.05, "all methods": {"on_each_member's_sign": {"agree": 14, "disagree": 0}, "on_each_pair's_order": {"agree": 70, "disagree": 9, "too_close_to_tell": 12}}, "PBE0-D3(BJ) against ωB97M-V": {"on_each_member's_sign": {"agree": 14, "disagree": 0}, "on_each_pair's_order": {"agree": 76, "disagree": 2, "too_close_to_tell": 13}, "mean_difference": -0.0321, "mean_absolute_difference_as_percent_of_the_mean_size": 2.7, "mean_absolute_difference_in_changes_between_members_as_percent_of_their_mean_size": 12.6}, "r²SCAN-D4 against ωB97M-V": {"on_each_member's_sign": {"agree": 14, "disagree": 0}, "on_each_pair's_order": {"agree": 74, "disagree": 7, "too_close_to_tell": 10}, "mean_difference": -0.116, "mean_absolute_difference_as_percent_of_the_mean_size": 6.4, "mean_absolute_difference_in_changes_between_members_as_percent_of_their_mean_size": 19.0}, "B2GP-PLYP-D3(BJ) against ωB97M-V": {"on_each_member's_sign": {"agree": 14, "disagree": 0}, "on_each_pair's_order": {"agree": 80, "disagree": 0, "too_close_to_tell": 11}, "mean_difference": 0.00714, "mean_absolute_difference_as_percent_of_the_mean_size": 1.5, "mean_absolute_difference_in_changes_between_members_as_percent_of_their_mean_size": 7.9}, "CCSD(T) against ωB97M-V": {"on_each_member's_sign": {"agree": 14, "disagree": 0}, "on_each_pair's_order": {"agree": 79, "disagree": 0, "too_close_to_tell": 12}, "mean_difference": -0.0479, "mean_absolute_difference_as_percent_of_the_mean_size": 2.5, "mean_absolute_difference_in_changes_between_members_as_percent_of_their_mean_size": 9.1}}}]}